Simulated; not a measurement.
{"formula": "Li4Al3Ge3O12Cl", "space_group": "P-43n", "property": "Raman spectrum", "method": {"name": "harmonic modes at Γ, from force constants, Born charges and Raman tensors by perturbation theory in r²SCAN, with Placzek's formula for a powder's areas at 532 nm and 300 K, off resonance", "program": "The DFT code, with our own scripts for the modes, their symmetries and their areas", "known_error": "In our tests on 40 insulators, half of 110 measured Raman lines were met within 1.4%, and nine in ten within 7%; the line of largest area was the one that is measured strongest in 8 of 10 crystals (whose spectra we took from memory), and no efficiency was set against a measured one."}, "notes": ["Strongest means of largest area. Widths aren't calculated, and a narrow line may stand taller.", "Only a few kinds of bond are examined in naming a mode's motion, so it may also stretch others.", "Polar modes are given at their transverse frequencies, with only the Raman area that is scattered within about 15 cm⁻¹ of those. Their longitudinal and oblique waves scatter at other frequencies, and are left out of the lines, the total and the shares.", "Stability away from Γ wasn't calculated.", "The remaining notes are on the crystal's structure and ground state.", "The gap in r²SCAN is typically 20 to 30% too narrow, by our tests."], "values": {"lines_allowed_by_symmetry": 32, "strongest_line_cm-1": 542, "strongest_line_percent_of_area": 52, "strongest_line_efficiency_1e-9_per_cm_per_sr": 65, "total_efficiency_1e-9_per_cm_per_sr": 120, "lines": [{"frequency_cm-1": 104, "symmetry": "T2", "area_percent_of_strongest": "<1", "kinetic_energy_and_motion": "Ge 45%, O 40%"}, {"frequency_cm-1": 110, "symmetry": "T2", "area_percent_of_strongest": "<1", "kinetic_energy_and_motion": "Cl 92%"}, {"frequency_cm-1": 151, "symmetry": "E", "area_percent_of_strongest": 1, "kinetic_energy_and_motion": "Ge 47%, O 42%"}, {"frequency_cm-1": 152, "symmetry": "T2", "area_percent_of_strongest": "<1", "kinetic_energy_and_motion": "Ge 58%, O 31%"}, {"frequency_cm-1": 174, "symmetry": "T2", "area_percent_of_strongest": "<1", "kinetic_energy_and_motion": "O 75%"}, {"frequency_cm-1": 246, "symmetry": "T2", "area_percent_of_strongest": "<1", "kinetic_energy_and_motion": "Li 64%, O 21%"}, {"frequency_cm-1": 249, "symmetry": "E", "area_percent_of_strongest": "<1", "kinetic_energy_and_motion": "O 74%"}, {"frequency_cm-1": 262, "symmetry": "A1", "area_percent_of_strongest": 12, "kinetic_energy_and_motion": "O 76%, Li 24%"}, {"frequency_cm-1": 265, "symmetry": "T2", "area_percent_of_strongest": 3, "kinetic_energy_and_motion": "O 65%, Li 19%"}, {"frequency_cm-1": 277, "symmetry": "T2", "area_percent_of_strongest": 11, "kinetic_energy_and_motion": "O 78%"}, {"frequency_cm-1": 317, "symmetry": "T2", "area_percent_of_strongest": 1, "kinetic_energy_and_motion": "Li 38%, O 29%, Al 20%"}, {"frequency_cm-1": 321, "symmetry": "E", "area_percent_of_strongest": 2, "kinetic_energy_and_motion": "Li 53%, O 39%"}, {"frequency_cm-1": 339, "symmetry": "E", "area_percent_of_strongest": 2, "kinetic_energy_and_motion": "O 45%, Li 43%"}, {"frequency_cm-1": 348, "symmetry": "A1", "area_percent_of_strongest": "<1", "kinetic_energy_and_motion": "Li 72%, O 28%"}, {"frequency_cm-1": 349, "symmetry": "T2", "area_percent_of_strongest": "<1", "kinetic_energy_and_motion": "Li 44%, O 24%, Al 20%"}, {"frequency_cm-1": 364, "symmetry": "T2", "area_percent_of_strongest": 2, "kinetic_energy_and_motion": "O 40%, Li 23%, Ge 21%"}, {"frequency_cm-1": 392, "symmetry": "E", "area_percent_of_strongest": "<1", "kinetic_energy_and_motion": "Li 68%, O 24%"}, {"frequency_cm-1": 404, "symmetry": "T2", "area_percent_of_strongest": "<1", "kinetic_energy_and_motion": "O 33%, Al 32%, Li 30%"}, {"frequency_cm-1": 414, "symmetry": "T2", "area_percent_of_strongest": "<1", "kinetic_energy_and_motion": "Li 59%, O 24%"}, {"frequency_cm-1": 468, "symmetry": "E", "area_percent_of_strongest": "<1", "kinetic_energy_and_motion": "O 53%, Li 24%, Al 16%"}, {"frequency_cm-1": 542, "symmetry": "A1", "area_percent_of_strongest": 100, "kinetic_energy_and_motion": "O 96%"}, {"frequency_cm-1": 550, "symmetry": "E", "area_percent_of_strongest": "<1", "kinetic_energy_and_motion": "O 88%"}, {"frequency_cm-1": 608, "symmetry": "E", "area_percent_of_strongest": "<1", "kinetic_energy_and_motion": "O 67%, Al 27%"}, {"frequency_cm-1": 632, "symmetry": "T2", "area_percent_of_strongest": 4, "kinetic_energy_and_motion": "O 57%, Al 28%, Ge 15%"}, {"frequency_cm-1": 662, "symmetry": "T2", "area_percent_of_strongest": 1, "kinetic_energy_and_motion": "O 50%, Al 35%, Ge 15%"}, {"frequency_cm-1": 688, "symmetry": "T2", "area_percent_of_strongest": 6, "kinetic_energy_and_motion": "O 55%, Al 31%"}, {"frequency_cm-1": 808, "symmetry": "T2", "area_percent_of_strongest": 1, "kinetic_energy_and_motion": "O 80%; stretches Al–O and Ge–O"}, {"frequency_cm-1": 815, "symmetry": "T2", "area_percent_of_strongest": 5, "kinetic_energy_and_motion": "O 80%; stretches Al–O and Ge–O"}, {"frequency_cm-1": 825, "symmetry": "T2", "area_percent_of_strongest": 4, "kinetic_energy_and_motion": "O 80%; stretches Al–O and Ge–O"}, {"frequency_cm-1": 847, "symmetry": "A1", "area_percent_of_strongest": 30, "kinetic_energy_and_motion": "O 100%; stretches Ge–O"}, {"frequency_cm-1": 860, "symmetry": "E", "area_percent_of_strongest": 2, "kinetic_energy_and_motion": "O 90%; stretches Ge–O"}, {"frequency_cm-1": 902, "symmetry": "E", "area_percent_of_strongest": "<1", "kinetic_energy_and_motion": "O 78%, Al 19%; stretches Al–O and Ge–O"}], "optical_modes_by_where_symmetry_allows_them": {"Raman": "4A1 + 10E", "Raman and infrared": "18T2", "neither Raman nor infrared": "6A2 + 17T1"}, "mean_electronic_permittivity": 2.51}, "structure": {"cell": {"a": 8.591}, "sites": [["Li", "8e", 0.1717, 0.1717, 0.1717], ["Al", "6c", 0.25, 0.5, 0], ["Ge", "6d", 0.25, 0, 0.5], ["O", "24i", 0.1002, 0.3634, 0.6371], ["Cl", "2a", 0, 0, 0]], "relaxed_in": "r²SCAN", "starting_structure": "a calculated one from the Materials Project"}, "ground_state": {"method": "r²SCAN", "program": "dft", "energy_above_hull_meV_per_atom": 12, "magnetic_order": "none"}, "notes_on_the_results": {"notes": ["In the vibration at 542 cm⁻¹, with the largest move of an atom taken as 0.1 Å, the first-order changes of length include +0.04 Å for Ge–O (1.75 Å long), +0.06 Å for Al–O (1.75 Å long), −0.12 Å for Li–O (2.00 Å long) and +0.05 Å for Li–Cl (2.56 Å long)."]}, "run_times": {"this_property": ["r²SCAN DFPT Γ-point phonons, permittivity and Born charges with their ground state (46 atoms, 3×3×3 k-mesh, further k-points of its own for the field's response): 88 s on 16 vCPUs (AMD EPYC).", "r²SCAN DFPT Raman tensors and χ⁽²⁾ with their ground state (46 atoms, 2×2×2 k-mesh, 3×3×3 k-mesh for the density and further k-points of its own for the field's response): 2.1 min on 16 vCPUs (Intel Xeon).", "Together these used 57 vCPU-minutes."]}}